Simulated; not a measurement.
{"formula": "Cu2InAlSeS3", "space_group": "P1", "property": "band gap under pressure", "method": {"name": "r²SCAN, from cells of slightly less and more volume with the shape and atoms relaxed, at 0 K", "program": "dft", "known_error": "In our tests of r²SCAN on nine mostly stiff crystals without moments, the gap's dE/d ln V was on average 1.0 eV from the measured one and its dE/dP 7 meV per GPa, though a soft crystal's error per GPa can be many times that."}, "notes": ["The remaining notes are on the crystal's structure and ground state.", "r²SCAN puts Cu's and Ag's filled d levels too high, so such a compound's gap is typically 0.6 to 1.1 eV too narrow, and can close."], "values": {"gap_slope_with_pressure_meV_per_GPa": 53.3, "gap_slope_with_log_volume_eV": -4.08, "least_direct_gap_slope_with_log_volume_eV": -4.08, "hydrostatic_bulk_modulus_GPa": 76.4}, "structure": {"cell": {"a": 5.475, "b": 5.48, "c": 6.693, "alpha": 113.85, "beta": 114.16, "gamma": 90.2}, "sites": [["Cu", "1a", 0, 0, 0], ["Cu", "1a", 0.2052, 0.7333, 0.4714], ["In", "1a", 0.7319, 0.26, 0.4843], ["Al", "1a", 0.4743, 0.516, 0.9921], ["Se", "1a", 0.5916, 0.1204, 0.7517], ["S", "1a", 0.1283, 0.6495, 0.753], ["S", "1a", 0.3371, 0.392, 0.2228], ["S", "1a", 0.8527, 0.8568, 0.2224]], "relaxed_in": "r²SCAN", "starting_structure": "a calculated one from the Open Quantum Materials Database"}, "ground_state": {"method": "r²SCAN", "program": "dft", "energy_above_hull_meV_per_atom": 25, "band_gap_eV": 1.03, "magnetic_order": "none"}, "notes_on_the_results": {"notes": ["With 2% less and more volume (steps of 0.02 in ln V), and the shape and atoms relaxed, the pressure changes by +1.60 and −1.45 GPa, which is a bulk modulus of 76.4 GPa. Each 1% of volume changes a by 0.35%, b by 0.34% and c by 0.31%, and the angles too.", "The r²SCAN gap changes by +83 meV when squeezed and by −80 meV when stretched, so dE/d ln V is −4.08 eV and dE/dP is 53.3 meV per GPa.", "The gap stays direct, so the least direct gap has nearly the same slope."]}, "run_times": {"this_property": ["r²SCAN relaxation in a fixed cell, 9 runs (8 atoms, 294 k-points): from 12 s (1 step) to 43 s (5 steps) on 16 vCPUs (AMD EPYC), summing to 4.9 min.", "r²SCAN single point with band energies, 2 runs (8 atoms, 72 k-points, bands at 124 k-points): 23 to 24 s each on 4 vCPUs (AMD EPYC).", "r²SCAN single point with band energies (8 atoms, 150 k-points, bands at 124 k-points): 24 s on 16 vCPUs (AMD EPYC).", "Together these used 88 vCPU-minutes."]}}